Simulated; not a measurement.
{"fragment": "SiCl2I2", "formula": "SiCl2I2", "face": "Mo₅Si₃(110)", "about": "Part of a network of reactions for the thermal atomic layer deposition of Mo5Si3 on itself. The slab was cut from the crystal at rev-vdW-DF2's lattice (a = 9.661, c = 4.905 Å), and is 6.8 Å thick, with its lowest 39% of atoms held and Si outermost. In rev-vdW-DF2 it had the lowest surface energy of 18 endings of 3 low-index faces that aren't polar, each in its smallest cell, at chemical potentials midway between those of the film's equilibria with its two neighbouring solids. In rev-vdW-DF2's tests of this slab with Cl, CO and an adatom, a finer k-mesh than the energies' moved an energy of adsorption by up to 0.01 eV (0.7%), a wider cell (where the site was the same) by 0.010 eV (0.5%), and more held layers by 0.11 eV (5.8%), where the percentages are of those energies' mean size.", "method": "Plane-wave PAW DFT. rev-vdW-DF2 made the structures and vibrations, from starts that learned potentials proposed, and r²SCAN+rVV10, optB88-vdW and RPBE are single points on those structures. optB88-vdW is close kin to rev-vdW-DF2, so their agreement shows little, and RPBE has no dispersion, so it binds large fragments too weakly. A star marks what is adsorbed. Each fragment is alone in its cell on a clean face, where a film that grows is crowded and rough. Energies are electronic, with no zero-point energy unless they say so. The slab is Mo30Si24, with its lowest 21 atoms held, in a cell of 1.01 nm² by 25 Å, with a dipole correction. Its k-mesh is 2×2 shifted for structures and 3×3 for energies, which are extrapolated from a Gaussian smearing of 0.2 eV. Each energy had a search for lower electronic states. rev-vdW-DF2's also tested for a magnet, and the other methods have spin only where it found one. Free molecules and solids were relaxed in rev-vdW-DF2 too, in cells and meshes of their own, and each method has one cutoff for them and the slab. Atoms count as bonded within 1.22 times the sum of their covalent radii plus 0.1 Å, and hollows of different stacking aren't told apart. Wavenumbers are with the slab held still, so by the reduced mass the stretch of a bond to one of its atoms is too low, by up to about half where that atom is much the lighter.", "search": "The learned potential PET-MAD relaxed 112 starts, which were made by bringing the free molecule down onto the face, so a form that lies behind a barrier isn't among them. It then tried 96 changes to the lowest. Another learned potential relaxed 144 more starts. DFT relaxed 5 of the proposed structures.", "known_errors": ["Against 9 binding energies of H, O and small molecules on Ru, Rh and Ir, derived from measurements, the mean absolute error was 0.33 eV (29% of the mean size) in rev-vdW-DF2, 0.49 (43%) in r²SCAN+rVV10, 0.33 (29%) in optB88-vdW and 0.29 (25%) in RPBE. In rev-vdW-DF2, all of them were too strong. RPBE's error is mostly that of NH₃ and two alkanes, which it binds too weakly or not at all. In rev-vdW-DF2, 7 differences between them of over 0.2 eV (0.61 on average) were 25% off, and 100% had the right sign. So rev-vdW-DF2 missed our pass mark (0.2 eV and 25%, with differences under 50% off and 85% right in sign). Trends between faces are barely tested. No measured case had a halogen, a precursor or a large ligand, or was on Mo or a compound.", "A random 75 early fragments were searched again, about three times as hard and from another seed. In rev-vdW-DF2 that found a state over 0.1 eV lower (3% of a mean formation energy) in 6 of them, by at most 0.8 eV. The larger ones among them had had about 50 to 65 starts on PET-MAD, where later ones have 112."], "adsorption_energy_eV": {"reaction": "SiCl2I2(g) → SiCl2I2*", "rev-vdW-DF2": -0.77, "r²SCAN+rVV10": -0.75, "optB88-vdW": -0.83, "RPBE": 0.39, "range": "1.22 eV, 178% of their mean size (0.08 eV without RPBE)", "signs": "differ, but only by RPBE's"}, "formation_energy_eV": {"reaction": "2 HCl(g) + SiH4(g) + 2 HI(g) → SiCl2I2* + 4 H2(g)", "rev-vdW-DF2": -3.64, "r²SCAN+rVV10": -3.74, "optB88-vdW": -3.78, "RPBE": -2.11, "range": "1.67 eV, 50% of their mean size (0.14 eV without RPBE)", "signs": "agree"}, "desorption": {"about": "Whole, by detailed balance with an ideal gas, assuming that every collision sticks with no barrier, on 15 sites a nm². It may react sooner. The adsorbate's atoms vibrate harmonically on a rigid slab, with imaginary modes and those under 50 cm⁻¹ raised to that, which understates the entropy of what is loosely bound.", "°C": [200, 300, 400], "rev-vdW-DF2_zero_point_change_on_adsorbing_eV": 0.0, "free_energy_of_adsorption_at_10_Pa_eV": {"rev-vdW-DF2": [0.54, 0.8, 1.06], "r²SCAN+rVV10": [0.56, 0.82, 1.08], "optB88-vdW": [0.48, 0.74, 1.0]}, "log10_rate_constant_per_s": {"rev-vdW-DF2": [9.4, 10.6, 11.5], "r²SCAN+rVV10": [9.6, 10.8, 11.6], "optB88-vdW": [8.8, 10.1, 11.0], "range": [0.8, 0.7, 0.6]}, "unbound_at_this_structure_or_too_weakly_bound_for_a_rate_in": ["RPBE"]}, "in_rev-vdW-DF2": {"bonded": "I to 2 Mo", "bonds_to_the_slab_Å": {"I5–Mo(s)": [2.83, 2.86]}, "own_bonds_Å": {"Cl1–Si2": 2.06, "Si2–Cl3": 2.06, "Si2–I4": 2.46, "Si2–I5": 2.66}, "bader_charge_e": -0.1, "bader_charges_e": {"Cl1": -0.71, "Si2": 1.91, "Cl3": -0.71, "I4": -0.36, "I5": -0.23}, "work_function_eV": {"clean": 4.92, "with_it": 4.53}, "d_band_centre_of_the_bonded_atoms_when_clean_eV": -0.32, "largest_move_of_a_slab_atom_Å": 0.13, "wavenumbers_cm-1": "12 14 20 28 55 60 83 94 110 114 126 204 341 501 545", "poses_and_their_eV_above_it_on_the_structures_mesh": [["I to 2 Mo", 0.0], ["I to 2 Mo", 0.02]], "structure_Å": "Cl1 0.00 0.00 5.01; Si2 1.21 0.53 3.43; Cl3 2.42 2.10 4.00; I4 2.51 -1.34 2.51; I5 -0.39 1.51 1.55; Mo(s) 0.91 2.14 -0.89; Mo(s) -0.96 0.12 -0.90"}, "run_times": ["a search for a fragment's poses with the learned potential PET-MAD (59 atoms): 1,050 s on 16 vCPUs (Intel Xeon).", "relaxations with a learned potential, and not DFT (59 atoms): 30 s on one shared H100.", "rev-vdW-DF2 relaxation of a slab, 6 runs (54 to 59 atoms): 20 to 287 s each on 16 vCPUs (AMD EPYC, Intel Xeon).", "rev-vdW-DF2 single point on a slab, with a search for lower electronic states, 3 runs (54 to 59 atoms): 17 to 229 s each on 16 vCPUs (AMD EPYC, Intel Xeon).", "r²SCAN+rVV10 single point on a slab, with a search for lower electronic states, 2 runs (54 to 59 atoms): 51 to 153 s each on 16 vCPUs (AMD EPYC, Intel Xeon).", "optB88-vdW single point on a slab, with a search for lower electronic states, 2 runs (54 to 59 atoms): 41 to 74 s each on 16 vCPUs (Intel Xeon).", "RPBE single point on a slab, with a search for lower electronic states, 2 runs (54 to 59 atoms): 39 to 41 s each on 16 vCPUs (AMD EPYC, Intel Xeon).", "rev-vdW-DF2 force constants of an adsorbate by finite differences in the DFT code (59 atoms): 326 s on 16 vCPUs (Intel Xeon)."]}